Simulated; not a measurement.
{"material": "amorphous Sr₀.₆Hf₀.₄O₁.₄ on 4H-SiC", "family": "amorphous insulators on GaN and silicon carbide", "design": {"channel": "4H-SiC", "host": "Sr", "guest": "Hf", "share": 0.4, "nitrogen": 0}, "what": "one cell of amorphous Sr₀.₆Hf₀.₄O₁.₄", "formula": "Hf17Sr25O59", "method": "Quenched from the melt with the learned potential PET-MAD, which also gave the vibrations, and relaxed with its cell in r²SCAN (our DFT code). The gap with vibrations is from one snapshot, so its difference from the gap at rest is noisy. A gap is at Γ. It passes over one filled level for every 20 anions, and up to as many empty ones that are spread over fewer than ten atoms. The optical permittivity is from r²SCAN in VASP.", "check_against_measurements": {"summary": "Barriers for holes were compared with 18 photoemission values from three groups, mostly of simple oxides on GaN. A change of insulator within one group's values was 0.63 eV off, against 1.03 eV for predicting no change, but among the metal oxides alone it was hardly better than predicting no change. Barriers for electrons failed the same check (1.6 eV off, no better than no change), and oxynitrides, the interface's own dipole and the other properties are unchecked.", "properties": {"barrier for holes": {"bar": "missed, with an error in a change of 0.63 eV, where 0.5 was allowed and predicting no change gives 1.03", "least_change_taken_as_resolved": "0.65 eV"}}, "failed": {"barrier for electrons": "an error in a change of 1.63 eV, against a bar of 0.50 and 1.60 for predicting no change"}}, "known_limit": "Against 12 measured cases on GaN and SiC, ten of this method's conduction edges were within about 0.8 eV, as often high as low. MgO's was about 3 eV too low, and that of an oxide of Al and Ti 1.5 eV too high. So a change in the barrier for electrons between insulators was no better than predicting none.", "caveats": ["By our own rule, a cell is partly crystallised if its cations' strongest Bragg peak is over half a perfect crystal's. Glassy ones have 0.15 to 0.4 of it, and some lie between.", "The hybrid's gaps of these glasses can miss those of real films by about 2 eV either way. Silica's is 9.9 eV against a measured 8.9 (Afanas'ev and Stesmans, 2000), and MgO's barriers on GaN are 2.3 eV for holes and 0.1 for electrons, against a measured 1.2 and 2.8 (Supardan and colleagues, 2019)."], "quench_ps": 13.8, "partly_crystallised": false, "density_g_cm3": 6.043, "optical_permittivity_zz": 3.356, "gap_ev": {"r2scan": 3.534, "hse06": 4.469, "dielectric_dependent_pbe0": 5.616, "dielectric_dependent_pbe0_with_vibrations": 5.361}, "cations": {"Hf": {"anions_around": 5.529, "median_bond_angstrom": 2.058}, "Sr": {"anions_around": 6.32, "median_bond_angstrom": 2.549}}, "largest_force_left_ev_angstrom": 0.022, "structure_from_learned_potential": {"lattice_angstrom": [[11.918, 0.0, 0.0], [0.0, 11.918, 0.0], [0.0, 0.0, 11.918]], "sites_fractional": [["O", 0.7871, 0.1256, 0.2837], ["Hf", 0.1906, 0.3889, 0.6628], ["Hf", 0.7679, 0.4631, 0.9271], ["O", 0.7905, 0.523, 0.7713], ["Hf", 0.0534, 0.7693, 0.3241], ["O", 0.1754, 0.0854, 0.594], ["O", 0.2355, 0.7946, 0.7002], ["Hf", 0.7779, 0.9373, 0.8059], ["O", 0.9701, 0.635, 0.6273], ["O", 0.4342, 0.3532, 0.0359], ["Sr", 0.3017, 0.1503, 0.7518], ["O", 0.8943, 0.35, 0.9744], ["O", 0.6629, 0.2757, 0.1269], ["O", 0.6397, 0.5253, 0.0191], ["Sr", 0.5558, 0.9019, 0.5075], ["Sr", 0.2422, 0.5982, 0.8473], ["O", 0.2377, 0.3055, 0.1843], ["O", 0.3722, 0.5683, 0.4492], ["Sr", 0.5851, 0.5074, 0.4047], ["O", 0.1167, 0.2458, 0.7333], ["O", 0.1517, 0.8389, 0.4648], ["Hf", 0.0725, 0.0832, 0.9676], ["O", 0.1264, 0.2618, 0.9703], ["Sr", 0.0277, 0.3016, 0.1477], ["O", 0.4587, 0.0175, 0.8611], ["O", 0.6946, 0.4591, 0.2447], ["O", 0.7862, 0.7442, 0.1997], ["O", 0.4803, 0.3408, 0.2842], ["O", 0.3947, 0.7998, 0.1575], ["O", 0.2885, 0.3813, 0.8402], ["Sr", 0.6956, 0.684, 0.6534], ["Sr", 0.4931, 0.4199, 0.8252], ["Sr", 0.8784, 0.9681, 0.1958], ["O", 0.4824, 0.558, 0.2096], ["O", 0.3012, 0.2961, 0.5915], ["O", 0.6071, 0.092, 0.5686], ["O", 0.4411, 0.6097, 0.783], ["Sr", 0.942, 0.8359, 0.5887], ["O", 0.278, 0.7954, 0.9247], ["Hf", 0.9963, 0.3171, 0.8368], ["Sr", 0.797, 0.1664, 0.9877], ["O", 0.9915, 0.1132, 0.1097], ["O", 0.0645, 0.7097, 0.8644], ["O", 0.9146, 0.8653, 0.3726], ["Sr", 0.364, 0.9514, 0.0286], ["Hf", 0.222, 0.9251, 0.5937], ["O", 0.8849, 0.5834, 0.9698], ["Sr", 0.5399, 0.1852, 0.9705], ["Sr", 0.4794, 0.2478, 0.5079], ["Hf", 0.3774, 0.221, 0.2311], ["O", 0.6933, 0.0973, 0.8185], ["Sr", 0.1597, 0.216, 0.4496], ["Sr", 0.5825, 0.7203, 0.1409], ["O", 0.9734, 0.1489, 0.517], ["Hf", 0.7499, 0.289, 0.2861], ["O", 0.6302, 0.8923, 0.7361], ["O", 0.8996, 0.3649, 0.2856], ["Sr", 0.9043, 0.7792, 0.0097], ["Sr", 0.8642, 0.5551, 0.1913], ["O", 0.215, 0.0247, 0.8975], ["O", 0.0803, 0.9435, 0.7037], ["O", 0.4972, 0.7239, 0.5831], ["O", 0.0437, 0.8086, 0.1674], ["Sr", 0.7052, 0.2949, 0.6782], ["Hf", 0.7649, 0.7532, 0.3749], ["O", 0.7884, 0.9488, 0.9734], ["O", 0.4222, 0.1162, 0.1169], ["Hf", 0.5653, 0.427, 0.1398], ["O", 0.3854, 0.9664, 0.623], ["Sr", 0.1545, 0.6217, 0.5145], ["Hf", 0.4252, 0.5773, 0.6132], ["Sr", 0.4324, 0.8148, 0.7726], ["Hf", 0.2652, 0.3615, 0.0047], ["Hf", 0.1456, 0.8594, 0.8436], ["Hf", 0.0098, 0.1135, 0.67], ["O", 0.9675, 0.6327, 0.3572], ["O", 0.1045, 0.4156, 0.5231], ["O", 0.3421, 0.1547, 0.373], ["Sr", 0.3039, 0.4924, 0.2735], ["Hf", 0.9441, 0.6147, 0.7891], ["O", 0.8676, 0.0096, 0.6801], ["O", 0.7463, 0.8447, 0.5174], ["Sr", 0.9056, 0.4688, 0.4833], ["O", 0.0535, 0.4712, 0.7909], ["O", 0.8451, 0.7748, 0.7855], ["O", 0.7012, 0.3107, 0.4448], ["O", 0.964, 0.1369, 0.8585], ["Hf", 0.5578, 0.0609, 0.7307], ["O", 0.6734, 0.3328, 0.8781], ["O", 0.7508, 0.6107, 0.4592], ["O", 0.0303, 0.9226, 0.9517], ["O", 0.5407, 0.4578, 0.6121], ["Sr", 0.3877, 0.7496, 0.3485], ["O", 0.2615, 0.5413, 0.6578], ["O", 0.224, 0.5107, 0.0493], ["Sr", 0.7954, 0.0677, 0.4801], ["Sr", 0.2184, 0.7135, 0.1024], ["O", 0.6001, 0.7777, 0.342], ["O", 0.1993, 0.6734, 0.3025], ["O", 0.8999, 0.2807, 0.7092], ["O", 0.4997, 0.2196, 0.7402]]}, "structure_after_r2scan": {"lattice_angstrom": [[12.019, 0.05, -0.129], [0.05, 11.926, -0.06], [-0.129, -0.06, 11.828]], "sites_fractional": [["O", 0.7866, 0.1243, 0.284], ["Hf", 0.1896, 0.3888, 0.6646], ["Hf", 0.7694, 0.4654, 0.923], ["O", 0.7918, 0.5255, 0.7675], ["Hf", 0.0504, 0.7678, 0.3252], ["O", 0.1737, 0.0835, 0.595], ["O", 0.237, 0.795, 0.7017], ["Hf", 0.7759, 0.9394, 0.8019], ["O", 0.9715, 0.6343, 0.6274], ["O", 0.4357, 0.3525, 0.0333], ["Sr", 0.2988, 0.1505, 0.7551], ["O", 0.8964, 0.354, 0.9738], ["O", 0.6649, 0.2746, 0.1264], ["O", 0.645, 0.5241, 0.0212], ["Sr", 0.555, 0.9006, 0.5078], ["Sr", 0.2441, 0.6011, 0.8459], ["O", 0.2424, 0.309, 0.1803], ["O", 0.3702, 0.5644, 0.4473], ["Sr", 0.5863, 0.505, 0.4065], ["O", 0.115, 0.2469, 0.7317], ["O", 0.1478, 0.8377, 0.466], ["Hf", 0.0754, 0.0843, 0.972], ["O", 0.1281, 0.2646, 0.9699], ["Sr", 0.0317, 0.3077, 0.1487], ["O", 0.4617, 0.0146, 0.8654], ["O", 0.6953, 0.4564, 0.2486], ["O", 0.782, 0.7433, 0.1986], ["O", 0.4832, 0.3402, 0.2848], ["O", 0.3901, 0.799, 0.1617], ["O", 0.2871, 0.382, 0.8374], ["Sr", 0.695, 0.6858, 0.6527], ["Sr", 0.4927, 0.4153, 0.8233], ["Sr", 0.8831, 0.973, 0.1952], ["O", 0.4861, 0.5563, 0.2091], ["O", 0.2966, 0.2931, 0.5931], ["O", 0.6039, 0.0929, 0.5684], ["O", 0.4424, 0.6083, 0.7834], ["Sr", 0.9419, 0.8339, 0.5898], ["O", 0.2798, 0.7959, 0.9256], ["Hf", 0.9989, 0.3182, 0.8374], ["Sr", 0.7988, 0.1722, 0.9797], ["O", 0.9992, 0.1177, 0.1151], ["O", 0.0651, 0.7123, 0.8651], ["O", 0.9124, 0.8643, 0.373], ["Sr", 0.3655, 0.9514, 0.0319], ["Hf", 0.221, 0.9238, 0.5948], ["O", 0.8857, 0.5855, 0.9683], ["Sr", 0.5418, 0.181, 0.973], ["Sr", 0.4732, 0.2501, 0.5125], ["Hf", 0.3794, 0.2225, 0.2315], ["O", 0.6901, 0.0972, 0.8138], ["Sr", 0.1561, 0.2153, 0.4504], ["Sr", 0.5779, 0.72, 0.1416], ["O", 0.971, 0.145, 0.5157], ["Hf", 0.7538, 0.2884, 0.2877], ["O", 0.6274, 0.891, 0.7327], ["O", 0.9013, 0.3628, 0.2856], ["Sr", 0.9039, 0.7821, 0.0077], ["Sr", 0.8581, 0.5544, 0.1909], ["O", 0.2157, 0.0256, 0.8997], ["O", 0.0809, 0.9426, 0.7033], ["O", 0.4952, 0.7206, 0.5801], ["O", 0.0393, 0.81, 0.1689], ["Sr", 0.706, 0.285, 0.6751], ["Hf", 0.7624, 0.7553, 0.3738], ["O", 0.7928, 0.9542, 0.9694], ["O", 0.4282, 0.1154, 0.1204], ["Hf", 0.569, 0.4256, 0.1387], ["O", 0.3854, 0.9678, 0.6267], ["Sr", 0.1514, 0.6154, 0.5094], ["Hf", 0.4235, 0.5752, 0.6125], ["Sr", 0.4323, 0.8136, 0.7736], ["Hf", 0.267, 0.3638, 0.003], ["Hf", 0.1468, 0.8613, 0.8454], ["Hf", 0.0094, 0.113, 0.6697], ["O", 0.9683, 0.6306, 0.3566], ["O", 0.101, 0.4133, 0.5232], ["O", 0.339, 0.1594, 0.3724], ["Sr", 0.3074, 0.4952, 0.2661], ["Hf", 0.9453, 0.6147, 0.7896], ["O", 0.8684, 0.0101, 0.6811], ["O", 0.7458, 0.8478, 0.5176], ["Sr", 0.9024, 0.4673, 0.4871], ["O", 0.0537, 0.472, 0.7918], ["O", 0.8444, 0.7764, 0.7841], ["O", 0.7102, 0.3124, 0.4481], ["O", 0.9681, 0.1376, 0.8604], ["Hf", 0.5512, 0.058, 0.7288], ["O", 0.6766, 0.3332, 0.8758], ["O", 0.7501, 0.6136, 0.4585], ["O", 0.0359, 0.9237, 0.9577], ["O", 0.5358, 0.4528, 0.6108], ["Sr", 0.3868, 0.7465, 0.3522], ["O", 0.2621, 0.5399, 0.6554], ["O", 0.2288, 0.514, 0.047], ["Sr", 0.792, 0.0651, 0.4796], ["Sr", 0.213, 0.7184, 0.1019], ["O", 0.5988, 0.7795, 0.3416], ["O", 0.1964, 0.6729, 0.301], ["O", 0.8992, 0.2781, 0.711], ["O", 0.494, 0.2165, 0.742]]}, "run_times": ["r²SCAN and HSE06 on the channel's crystal in our DFT code (8 atoms): 8 s on 16 vCPUs (Intel Xeon).", "melt, quench and vibrations of the glass with PET-MAD, 6 runs (101 atoms): 1,459 to 1,551 s each on 4 vCPUs (AMD EPYC).", "r²SCAN relaxation of the glass in our DFT code, 6 runs (101 atoms): 190 to 636 s each on 16 vCPUs (AMD EPYC, Intel Xeon).", "levels of the glass in our DFT code, once with HSE06 and twice with dielectric-dependent PBE0, 6 runs (101 atoms): 449 to 887 s each on 16 vCPUs (AMD EPYC, Intel Xeon).", "melt and quench of the insulator on the channel with PET-MAD, 10 runs (276 atoms): 640 to 2,003 s each on 16 vCPUs (AMD EPYC, Intel Xeon).", "r²SCAN relaxation of the stack in our DFT code, 10 runs (372 atoms): 292 to 755 s each on 16 vCPUs (AMD EPYC, Intel Xeon)."]}